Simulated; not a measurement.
{"formula": "V3Ga", "space_group": "P4/mmm", "property": "plasma frequency and Fermi velocity", "method": {"name": "r²SCAN", "program": "The DFT code and BoltzTraP2 26.3.1", "known_error": "In our tests on 28 metals, its plasma frequencies missed the measured ones by 13% in the median and were mostly too high, most of all in the magnets Fe and FeSn, at 1.7 and 2.6 times the measured."}, "notes": ["BoltzTraP2 interpolated the bands from 168 irreducible k-points. The sums over the Fermi surface are at 300 K, without spin–orbit coupling. The plasma frequency is Drude's, unscreened. All electrons are taken to have one mean free path λ, which isn't calculated. Correlations that make electrons heavier are left out.", "These are the figures of the magnetic order that is given, and can change much with that order.", "The remaining notes are on the crystal's structure and ground state.", "r²SCAN can give a metal moments that are too large, or that the real one lacks, and can choose the wrong order."], "caution": "The crystal's structure or ground state is in some doubt; see the notes after the results.", "structure": {"cell": {"a": 4.144, "c": 3.218}, "sites": [["V", "1a", 0, 0, 0], ["V", "2e", 0, 0.5, 0.5], ["Ga", "1c", 0.5, 0.5, 0]], "relaxed_in": "r²SCAN", "starting_structure": "a calculated one from the Alexandria database"}, "values": {"plasma_frequency_eV": 2.56, "rms_fermi_velocity_1e5_m_per_s": 2.44, "resistivity_times_mean_free_path_1e-16_ohm_m2": 20.1, "lowest_plasma_frequency_eV": 2.29, "highest_plasma_frequency_eV": 3.04, "resistivity_times_mean_free_path_along_best_axis_1e-16_ohm_m2": 13.6, "resistivity_times_mean_free_path_along_worst_axis_1e-16_ohm_m2": 26.2}, "ground_state": {"method": "r²SCAN", "program": "dft", "energy_above_hull_meV_per_atom": 45, "magnetic_order": "antiferromagnetic"}, "notes_on_the_results": {"notes": ["The plasma frequency is 2.29 eV in the ab plane and 3.04 along c, with a root mean square of 2.56. On their own k-mesh, these sums have 0.58 states per eV and atom at the Fermi level.", "The resistivity times λ is 26.2 × 10⁻¹⁶ Ω m² in the ab plane and 13.6 along c, with a harmonic mean of 20.1.", "The remaining notes are on the crystal's structure and ground state.", "The crystal lies 45 meV per atom above another structure of this formula, one from our own calculations in space group Fm-3m.", "Another structure of this formula, one from the Materials Project in space group Pm-3n, lies 16 meV per atom below the crystal."]}, "run_times": {"this_property": ["r²SCAN single point with band energies, 3 runs (8 atoms, 1,960 k-points, spin-polarised): from 18 s (bands at 168 k-points) to 38 s (bands at 75 k-points) on 16 vCPUs, summing to 76 s.", "BoltzTraP2, band interpolation and Boltzmann transport, 2 runs (8 atoms, 12 bands): 9 s (75 irreducible k-points) and 10 s (168 irreducible k-points) on 4 vCPUs (AMD EPYC).", "Together these used 22 vCPU-minutes."]}}